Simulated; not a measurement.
{"formula": "BeCdSi2P4", "space_group": "I-4", "property": "band gap under pressure", "method": {"name": "r²SCAN, from cells of slightly less and more volume with the shape and atoms relaxed, at 0 K", "program": "dft", "known_error": "In our tests of r²SCAN on nine mostly stiff crystals without moments, the gap's dE/d ln V was on average 1.0 eV from the measured one and its dE/dP 7 meV per GPa, though a soft crystal's error per GPa can be many times that."}, "notes": ["The remaining notes are on the crystal's structure and ground state.", "The gap in r²SCAN is typically 20 to 30% too narrow, by our tests."], "structure": {"cell": {"a": 5.376, "c": 10.466}, "sites": [["Be", "2a", 0, 0, 0], ["Cd", "2c", 0, 0.5, 0.25], ["Si", "2b", 0, 0, 0.5], ["Si", "2d", 0, 0.5, 0.75], ["P", "8g", 0.2257, 0.2668, 0.8856]], "relaxed_in": "r²SCAN", "starting_structure": "a calculated one from the Open Quantum Materials Database"}, "values": {"gap_slope_with_pressure_meV_per_GPa": -20.5, "gap_slope_with_log_volume_eV": 1.85, "least_direct_gap_slope_with_log_volume_eV": 1.6, "hydrostatic_bulk_modulus_GPa": 90.1}, "ground_state": {"method": "r²SCAN", "program": "dft", "energy_above_hull_meV_per_atom": 48, "band_gap_eV": 1.63, "magnetic_order": "none"}, "notes_on_the_results": {"notes": ["With 2% less and more volume (steps of 0.02 in ln V), and the shape and atoms relaxed, the pressure changes by +1.88 and −1.73 GPa, which is a bulk modulus of 90.1 GPa. Each 1% of volume changes a by 0.35% and c by 0.30%.", "The r²SCAN gap changes by −38 meV when squeezed and by +36 meV when stretched, so dE/d ln V is 1.85 eV and dE/dP is −20.5 meV per GPa.", "The least direct gap changes by −32 meV when squeezed and by +32 meV when stretched, so its dE/d ln V is 1.60 eV and its dE/dP is −17.8 meV per GPa."]}, "run_times": {"this_property": ["r²SCAN relaxation in a fixed cell, 5 runs (8 atoms, 245 k-points): from 5 s to 8 s (both of those: 1 step) on 16 vCPUs, summing to 35 s.", "r²SCAN single point with band energies, 3 runs (8 atoms, 75 k-points, bands at 26 k-points): 5 to 6 s each on 4 vCPUs (AMD EPYC), summing to 17 s.", "Together these used 10 vCPU-minutes."]}}